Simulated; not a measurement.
{"material": "amorphous SiO₂/largely crystalline HfO₂ with an oxide layer of 50% Ho and 50% W", "family": "dipole layers between amorphous silica and largely crystalline hafnia", "design": {"dopant": "W", "codopant": "Ho", "share": 50}, "added_cations_1e14_per_cm2": {"Ho": 3.63, "W": 3.63}, "method": "Learned potentials made this structure. NEP89 quenched the two films, and PET-MAD relaxed them, and then, with every mass set to 25 u, melted the middle of the stack at 5000 K, held it at 3200 K for 4.5 ps, cooled it to 1400 K in 9 ps and then to 100 K, and relaxed it. r²SCAN in our DFT code at 500 eV (PAW, Γ point, dipole correction) then relaxed it for up to 12 steps, towards 0.12 eV/Å. Atoms tagged 0 stayed where the potentials put them, and those tagged 2 moved as one body. The undoped stacks' and crystalline oxides' values were calculated beforehand in our DFT code, with the same PAW files. A threshold shift is the vacuum step of a blank, which is the same stack with a layer of HfO₂, less this stack's. The learned potential is poor for open 4f shells, so it melted Y in place of Ho, and only the DFT relaxation tells the two apart. There Ho is trivalent, with its 4f electrons held in the core, so their levels are left out of the gap.", "check_against_measurements": "This method missed its check: for six elements, differences between mean shifts were 0.32 V off, where 0.25 was allowed and predicting no change gives 0.44. That supports a large change's direction, and not its size. The other quantities are unchecked. No measured shift was compared for Ho. No measured shift was compared for W.", "limits": "There is no silicon channel, gate metal or fixed charge, and the layer was put at the interface by hand. The potentials have no explicit long-range electrostatics. PET-MAD's energies favour large dipoles more than r²SCAN's do, so it probably exaggerates differences between layers. The slab's free faces can set its gap. The melt's height is fixed by an assumed volume for each oxide, which the added thickness mostly repeats.", "note": "This is one small glass. Its step scatters from glass to glass by 0.6 to 1.2 V, depending on the layer, so only the mean of many is a prediction. A state's shares are as our DFT code divides it among the atoms, and another division would give other shares.", "caution": "Some of these results are doubtful; see the notes after them.", "zero_of_the_shifts": "The blank only adds HfO₂ to HfO₂, which should shift nothing, yet its vacuum step lies 0.26 ± 0.05 V from that of the stack with no layer, for an unknown cause. So the zero of these shifts is unsure by about that much, and those from the blank were mostly more negative than the measured ones. This layer's mean shift is negative from the blank and positive from the stack with no layer, so the calculation doesn't show which way it moves a threshold.", "threshold_shift_of_all_cells_V": {"mean": -0.226, "standard_error": 0.082, "cells": 126, "mean_from_the_stack_with_no_layer": 0.037}, "r2SCAN": {"vacuum_step_hafnia_less_silica_eV": -1.322, "slab_gap_eV": 3.172, "highest_filled_state_shares": {"O": 0.96, "Si": 0.01, "Hf": 0.02, "W": 0.0, "Ho": 0.01}, "lowest_empty_state_shares": {"O": 0.38, "Si": 0.03, "Hf": 0.0, "W": 0.57, "Ho": 0.02}, "threshold_shift_V": -0.38, "largest_force_left_eV_per_angstrom": 0.107, "dopants": {"Ho": {"effective_coordination_number": 5.27, "oxygen_bond_angstrom": 2.24, "share_of_its_oxygens_on_Si": 0.45, "share_of_its_oxygens_on_Hf": 0.41}, "W": {"effective_coordination_number": 4.12, "oxygen_bond_angstrom": 1.808, "share_of_its_oxygens_on_Si": 0.33, "share_of_its_oxygens_on_Hf": 0.28}}, "Si_O_Si_bridges": 40, "oxygens_on_one_Si": 16, "O_O_bonds": 0}, "structure_from_the_learned_potentials": {"cell_angstrom": [10.5, 10.5, 30.0], "elements": "O O O O O Si Si Si Si O Si Si O O O O O O O O Si Si O O Si Si O O O O Si O O Si Si O O Si O O Si Si Si Si O Si O O O O O O Si Si O O O Si O O O O O Si O O O O O Si O O Hf O Hf Hf Hf Hf O O O O O O O O O O O Hf O O O O O O O O O O O O O O Hf Hf Hf O O O O O Hf Hf Hf O O O O O Hf Hf Hf Hf Hf Hf O Hf O Hf Hf O O O O O Hf Hf O O Hf O O O O O W O W O O Ho O O Ho O O O O O O Ho O O Ho O W O O W", "tags": "01101001111001001110010101100011110000111111101110000111000000000011100122111121112121122122212112121221121221212121121212212222112211112122211211111111111111111111111111", "positions_angstrom": [[1.5, 6.109, 8.648], [0.524, 2.758, 10.816], [0.039, 9.786, 12.21], [9.453, 1.032, 5.321], [10.364, 7.149, 12.245], [4.208, 8.184, 6.326], [9.647, 2.476, 6.116], [8.577, 6.029, 11.147], [0.638, 8.425, 11.582], [4.015, 9.402, 10.741], [7.263, 3.971, 9.56], [3.072, 6.487, 8.514], [7.533, 4.379, 8.017], [9.107, 5.056, 12.383], [8.498, 3.562, 5.702], [2.8, 2.696, 7.64], [2.132, 1.124, 9.878], [3.498, 2.998, 10.788], [7.795, 7.333, 11.848], [9.347, 2.106, 7.679], [7.524, 4.675, 6.431], [8.861, 3.385, 16.71], [7.769, 8.031, 7.76], [2.14, 1.763, 12.627], [6.704, 9.218, 7.79], [0.17, 6.976, 9.013], [7.265, 5.304, 10.497], [3.265, 4.152, 5.556], [8.193, 6.123, 6.046], [9.105, 8.671, 5.52], [2.08, 2.188, 11.113], [9.192, 1.547, 12.347], [9.35, 0.717, 9.818], [9.572, 2.022, 10.784], [9.963, 10.041, 5.832], [0.976, 9.902, 5.313], [5.645, 8.907, 6.604], [2.952, 1.328, 8.505], [5.488, 1.014, 11.028], [9.74, 1.99, 17.109], [5.104, 2.643, 10.992], [3.606, 7.926, 11.197], [9.767, 0.25, 13.307], [2.494, 6.735, 15.496], [9.583, 6.141, 9.885], [2.338, 2.895, 6.083], [2.193, 8.156, 11.927], [3.582, 6.812, 10.027], [5.842, 3.232, 9.634], [3.351, 7.867, 7.679], [0.69, 3.065, 5.951], [9.98, 10.101, 7.454], [4.397, 5.188, 6.194], [5.045, 10.368, 9.973], [6.043, 9.281, 9.283], [5.763, 3.285, 12.269], [5.934, 4.643, 5.991], [2.359, 10.478, 5.928], [3.961, 5.355, 7.762], [3.424, 9.337, 5.506], [2.252, 0.192, 7.56], [2.692, 1.472, 5.333], [4.458, 0.77, 8.768], [8.807, 7.499, 6.653], [10.143, 7.243, 7.516], [4.354, 6.725, 5.579], [0.479, 8.281, 9.953], [8.416, 3.077, 10.335], [1.873, 3.131, 16.81], [9.003, 0.622, 8.236], [7.481, 0.161, 7.806], [9.43, 6.253, 14.954], [3.986, 4.993, 24.258], [5.136, 3.242, 24.683], [8.021, 8.619, 20.417], [6.012, 3.305, 18.923], [3.168, 4.5, 17.218], [0.235, 10.423, 19.519], [10.386, 3.252, 24.687], [1.707, 3.205, 21.0], [1.571, 10.143, 21.072], [9.902, 4.462, 17.409], [2.694, 3.249, 24.634], [7.409, 3.318, 17.457], [5.457, 4.993, 22.869], [6.833, 6.887, 21.058], [9.309, 10.115, 20.944], [5.456, 8.495, 22.867], [10.383, 10.25, 24.682], [5.481, 10.45, 19.005], [7.941, 10.249, 24.632], [7.983, 8.499, 22.675], [5.457, 1.496, 22.864], [4.428, 4.986, 18.815], [2.691, 10.246, 24.63], [6.728, 10.267, 20.975], [3.762, 7.802, 18.664], [2.735, 1.501, 22.675], [9.925, 4.482, 19.913], [2.734, 8.5, 22.67], [7.196, 3.288, 20.822], [5.133, 10.245, 24.68], [5.131, 6.743, 24.682], [8.702, 3.443, 15.126], [5.469, 6.753, 19.435], [1.322, 10.251, 23.157], [3.078, 1.596, 20.517], [7.984, 4.997, 22.677], [10.382, 6.748, 24.683], [3.713, 1.313, 15.2], [7.94, 6.752, 24.633], [8.667, 10.072, 14.244], [6.575, 3.245, 23.157], [8.114, 1.364, 20.633], [1.325, 3.252, 23.159], [4.033, 10.104, 20.402], [1.561, 6.69, 20.898], [7.986, 1.501, 22.676], [6.942, 1.378, 19.047], [7.943, 3.249, 24.634], [3.044, 4.841, 20.629], [3.984, 8.494, 24.255], [9.234, 8.498, 24.26], [8.248, 5.207, 20.576], [6.571, 6.745, 23.158], [9.237, 4.998, 24.261], [2.69, 6.75, 24.626], [3.989, 1.495, 24.258], [9.169, 7.02, 20.026], [0.472, 3.093, 18.641], [6.572, 10.246, 23.157], [0.206, 8.5, 22.87], [4.278, 3.321, 20.855], [6.873, 5.265, 19.116], [1.678, 1.37, 19.022], [4.152, 6.693, 20.913], [9.238, 1.5, 24.262], [2.826, 8.371, 20.562], [0.207, 1.504, 22.871], [2.735, 4.995, 22.673], [1.32, 6.749, 23.154], [4.839, 3.263, 16.899], [1.895, 4.698, 18.876], [0.206, 4.999, 22.868], [3.318, 8.143, 15.744], [0.768, 4.277, 13.945], [5.253, 1.72, 15.939], [1.775, 6.684, 16.993], [6.369, 7.102, 13.038], [6.366, 2.049, 14.652], [9.81, 1.796, 19.743], [1.724, 2.32, 14.626], [1.134, 9.667, 16.68], [0.249, 0.821, 14.487], [0.376, 6.351, 18.868], [1.495, 6.845, 14.25], [4.507, 1.772, 19.017], [9.278, 9.585, 18.381], [6.46, 8.531, 19.01], [3.43, 5.433, 15.468], [1.433, 8.625, 18.976], [9.481, 10.45, 16.266], [6.597, 5.523, 13.744], [4.687, 7.342, 12.29], [7.604, 3.426, 13.304], [5.953, 0.361, 16.864], [10.472, 5.844, 13.68], [6.495, 8.212, 14.309], [3.671, 10.148, 17.663], [2.582, 8.833, 17.341]]}, "structure_after_r2SCAN": {"cell_angstrom": [10.5, 10.5, 30.0], "elements": "O O O O O Si Si Si Si O Si Si O O O O O O O O Si Si O O Si Si O O O O Si O O Si Si O O Si O O Si Si Si Si O Si O O O O O O Si Si O O O Si O O O O O Si O O O O O Si O O Hf O Hf Hf Hf Hf O O O O O O O O O O O Hf O O O O O O O O O O O O O O Hf Hf Hf O O O O O Hf Hf Hf O O O O O Hf Hf Hf Hf Hf Hf O Hf O Hf Hf O O O O O Hf Hf O O Hf O O O O O W O W O O Ho O O Ho O O O O O O Ho O O Ho O W O O W", "tags": "01101001111001001110010101100011110000111111101110000111000000000011100122111121112121122122212112121221121221212121121212212222112211112122211211111111111111111111111111", "positions_angstrom": [[1.5, 6.109, 8.648], [0.482, 2.76, 10.78], [-0.038, 9.671, 12.136], [9.453, 1.032, 5.321], [10.332, 7.002, 12.125], [4.208, 8.184, 6.326], [9.647, 2.476, 6.116], [8.644, 6.05, 11.164], [0.611, 8.327, 11.54], [4.033, 9.396, 10.758], [7.246, 4.002, 9.568], [3.072, 6.487, 8.514], [7.533, 4.379, 8.017], [9.115, 4.969, 12.347], [8.498, 3.562, 5.702], [2.8, 2.696, 7.64], [2.088, 1.102, 9.844], [3.438, 3.007, 10.7], [7.811, 7.325, 11.883], [9.347, 2.106, 7.679], [7.524, 4.675, 6.431], [8.998, 3.272, 16.464], [7.769, 8.031, 7.76], [2.126, 1.712, 12.541], [6.704, 9.218, 7.79], [0.16, 6.946, 8.995], [7.299, 5.318, 10.525], [3.265, 4.152, 5.556], [8.193, 6.123, 6.046], [9.105, 8.671, 5.52], [2.04, 2.182, 11.052], [9.171, 1.485, 12.307], [9.336, 0.702, 9.812], [9.542, 2.005, 10.768], [9.963, 10.041, 5.832], [0.976, 9.902, 5.313], [5.645, 8.907, 6.604], [2.952, 1.328, 8.505], [5.464, 1.055, 11.011], [9.88, 1.868, 16.809], [5.043, 2.678, 10.959], [3.612, 7.916, 11.195], [9.709, 0.147, 13.214], [2.575, 6.596, 15.215], [9.566, 6.088, 9.827], [2.338, 2.895, 6.083], [2.172, 8.13, 11.879], [3.598, 6.806, 10.019], [5.811, 3.289, 9.629], [3.351, 7.867, 7.679], [0.69, 3.065, 5.951], [9.98, 10.101, 7.454], [4.397, 5.188, 6.194], [5.044, 10.375, 9.981], [6.046, 9.29, 9.285], [5.625, 3.343, 12.258], [5.934, 4.643, 5.991], [2.359, 10.478, 5.928], [3.961, 5.355, 7.762], [3.424, 9.337, 5.506], [2.252, 0.192, 7.56], [2.692, 1.472, 5.333], [4.458, 0.77, 8.768], [8.807, 7.499, 6.653], [10.143, 7.243, 7.516], [4.354, 6.725, 5.579], [0.448, 8.255, 9.916], [8.346, 3.043, 10.371], [2.039, 2.958, 16.607], [9.003, 0.622, 8.236], [7.481, 0.161, 7.806], [9.557, 6.166, 14.937], [4.144, 4.8, 23.945], [5.294, 3.049, 24.37], [8.198, 8.462, 20.035], [6.153, 3.118, 18.662], [3.326, 4.347, 16.933], [0.378, 10.234, 19.264], [10.544, 3.059, 24.374], [1.844, 3.018, 20.656], [1.726, 9.961, 20.766], [10.062, 4.326, 17.162], [2.852, 3.057, 24.321], [7.572, 3.163, 17.236], [5.614, 4.801, 22.556], [6.981, 6.722, 20.734], [9.471, 9.941, 20.692], [5.613, 8.302, 22.554], [10.54, 10.058, 24.369], [5.61, 10.257, 18.686], [8.098, 10.056, 24.319], [8.14, 8.306, 22.362], [5.615, 1.304, 22.551], [4.576, 4.806, 18.51], [2.849, 10.054, 24.316], [6.884, 10.067, 20.649], [3.852, 7.611, 18.349], [2.893, 1.309, 22.362], [10.073, 4.31, 19.649], [2.891, 8.308, 22.357], [7.338, 3.089, 20.522], [5.291, 10.053, 24.366], [5.289, 6.551, 24.369], [8.751, 3.405, 14.895], [5.619, 6.585, 19.124], [1.479, 10.059, 22.844], [3.225, 1.397, 20.202], [8.142, 4.805, 22.364], [10.54, 6.555, 24.37], [3.758, 1.124, 14.924], [8.097, 6.559, 24.32], [8.609, 9.981, 14.156], [6.733, 3.053, 22.844], [8.247, 1.169, 20.325], [1.482, 3.059, 22.846], [4.171, 9.914, 20.089], [1.714, 6.487, 20.596], [8.144, 1.308, 22.363], [7.066, 1.185, 18.742], [8.101, 3.056, 24.321], [3.204, 4.67, 20.323], [4.142, 8.302, 23.942], [9.392, 8.306, 23.947], [8.385, 5.041, 20.28], [6.728, 6.552, 22.845], [9.395, 4.805, 23.948], [2.848, 6.558, 24.312], [4.147, 1.302, 23.945], [9.318, 6.824, 19.731], [0.634, 2.927, 18.409], [6.73, 10.054, 22.844], [0.363, 8.308, 22.557], [4.428, 3.134, 20.544], [6.999, 5.082, 18.84], [1.81, 1.172, 18.73], [4.307, 6.522, 20.609], [9.396, 1.308, 23.948], [2.966, 8.171, 20.255], [0.365, 1.311, 22.558], [2.893, 4.803, 22.36], [1.478, 6.557, 22.841], [4.978, 3.076, 16.571], [2.051, 4.557, 18.581], [0.363, 4.807, 22.555], [3.334, 8.041, 15.413], [0.8, 4.108, 13.928], [5.317, 1.515, 15.636], [1.855, 6.564, 16.706], [6.372, 7.04, 13.037], [6.46, 1.825, 14.364], [9.941, 1.601, 19.436], [1.72, 2.112, 14.55], [1.158, 9.551, 16.505], [0.247, 0.64, 14.369], [0.505, 6.147, 18.584], [1.557, 6.664, 13.98], [4.629, 1.585, 18.697], [9.298, 9.376, 18.222], [6.575, 8.35, 18.668], [3.545, 5.32, 15.2], [1.523, 8.411, 18.711], [9.508, 10.311, 16.113], [6.617, 5.44, 13.679], [4.691, 7.324, 12.286], [7.557, 3.36, 13.144], [6.034, 0.171, 16.574], [10.494, 5.654, 13.615], [6.494, 8.092, 14.358], [3.737, 9.964, 17.39], [2.635, 8.664, 17.06]]}, "notes_on_the_results": {"known_limit": "Where our DFT code holds a lanthanide's 4f shell in the core, it uses pslibrary's PAW files with an added f projector. That projector was set by agreement with VASP, so a repeat in VASP isn't wholly independent. "}, "run_times": ["melt and quench of 2 cells with the learned potential PET-MAD, 64 runs (170 atoms): 2,266 to 6,085 s each on 4 vCPUs (AMD EPYC, Intel Xeon).", "r²SCAN relaxation in our DFT code, 127 runs (170 atoms): 151 to 2,371 s each on 16 vCPUs (AMD EPYC, Intel Xeon).", "HSE06 single point in our DFT code, 4 runs (170 atoms): 523 to 592 s each on 16 vCPUs (AMD EPYC)."]}